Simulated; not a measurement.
{"series": "A free film of Hf0.5Zr0.5O2 with faces that come from the fluorite cube's {110}, 16 layers of cations thick, at its crystal's own lattice, bare", "what_changes": "the phase and its face", "about": "These values are gathered from the members' own records, and the series may have further members that aren't given here. A pair of members is compared in the methods that have both. The methods disagree on it if two put it in opposite orders, each by more than any stated margin, and it's otherwise too close to tell if one is within that margin. Signs are counted likewise. A percentage is null where the mean size is within the margin. Agreement between methods doesn't show that they're right.", "quantities": [{"quantity": "the mean surface energy of its two faces, in J/m²", "methods_and_checks": ["Single points, in VASP unless another code is named, on r²SCAN+rVV10 structures that the learned potential PET-MAD searched, at 0 K with static nuclei. One-shot HSE06 is HSE06's energy and levels on r²SCAN+rVV10's orbitals, without self-consistency. r²SCAN+rVV10's bare surface energies, as means over Wulff shapes, against 17 measured on oxides, nearly all by calorimetry on powders: 28% off on average (our mark is 25%), and 7 are too large in size; the changes between them are 79% off (mark 50%), and 37 of 49 go the right way. This missed our marks. The measurements disagree too: monoclinic ZrO2 has 3.45 J/m² by its heat of solution (Radha et al., 2009), and 1.93 by that of adsorbing water (Drazin and Castro, 2015). r²SCAN+rVV10's shifts of the outer atoms, against 18 from diffraction on TiO2, Al2O3, MgO and ZnO: 64% off on average (our mark is 40%), and 12 are too large in size; 16 of 18 have the right sign. This missed our marks. A search with twice the effort, from another seed, found a lower form, by over 0.02 J/m², in 0 of 40 bare films that keep their phase. The largest gain was 0.00 J/m², or 0% of their mean surface energy. The records give the forms so found, but a film with no such start may have missed as much."], "members": [{"member": "monoclinic (P2₁/c), (-101)", "r²SCAN+rVV10": 1.745, "r²SCAN": 1.522, "PBEsol": 1.415, "LDA": 1.627, "one-shot HSE06": 1.398}, {"member": "monoclinic (P2₁/c), (011)", "r²SCAN+rVV10": 1.888, "r²SCAN": 1.664, "PBEsol": 1.558, "LDA": 1.757, "one-shot HSE06": 1.545, "PBEsol in Quantum ESPRESSO": 1.564}, {"member": "monoclinic (P2₁/c), (110)", "r²SCAN+rVV10": 1.807, "r²SCAN": 1.577, "PBEsol": 1.453, "LDA": 1.643, "one-shot HSE06": 1.445}, {"member": "polar orthorhombic (Pca2₁), (011)", "note": "A film that we count as having left this phase is 0.36 J/m² lower in r²SCAN+rVV10. Its faces have over 11 μC/cm² of uncancelled charge. The gap of the film is only 0.18 eV in r²SCAN+rVV10, so electrons may have moved between its faces or into empty states. Its k-mesh is then too coarse, so its energies and the vacuum's step are unsure, and no band edge is given. A triplet of the film was tried, and didn't converge. Any faces with which it leaves its phase are passed over, so its faces needn't be those that it has at other thicknesses."}, {"member": "polar orthorhombic (Pca2₁), (101)", "note": "A film that we count as having left this phase is 0.43 J/m² lower in r²SCAN+rVV10. Its faces have over 11 μC/cm² of uncancelled charge. Any faces with which it leaves its phase are passed over, so its faces needn't be those that it has at other thicknesses."}, {"member": "polar orthorhombic (Pca2₁), (110)", "r²SCAN+rVV10": 1.965, "r²SCAN": 1.722, "PBEsol": 1.594, "LDA": 1.792, "one-shot HSE06": 1.594}, {"member": "tetragonal (P4₂/nmc), (100)", "r²SCAN+rVV10": 1.683, "r²SCAN": 1.405, "PBEsol": 1.297, "LDA": 1.56, "one-shot HSE06": 1.262}, {"member": "tetragonal (P4₂/nmc), (112)", "note": "A film that we count as having left this phase is 0.32 J/m² lower in r²SCAN+rVV10. Any faces with which it leaves its phase are passed over, so its faces needn't be those that it has at other thicknesses.", "r²SCAN+rVV10": 1.935, "r²SCAN": 1.663, "PBEsol": 1.575, "LDA": 1.853, "one-shot HSE06": 1.522}], "agreement": {"margin": 0.02, "all methods": {"on_each_member's_sign": {"agree": 6, "disagree": 0}, "on_each_pair's_order": {"agree": 12, "disagree": 2, "too_close_to_tell": 1}}, "r²SCAN against r²SCAN+rVV10": {"on_each_member's_sign": {"agree": 6, "disagree": 0}, "on_each_pair's_order": {"agree": 14, "disagree": 0, "too_close_to_tell": 1}, "mean_difference": -0.245, "mean_absolute_difference_as_percent_of_the_mean_size": 13.3, "mean_absolute_difference_in_changes_between_members_as_percent_of_their_mean_size": 21.0}, "PBEsol against r²SCAN+rVV10": {"on_each_member's_sign": {"agree": 6, "disagree": 0}, "on_each_pair's_order": {"agree": 13, "disagree": 0, "too_close_to_tell": 2}, "mean_difference": -0.355, "mean_absolute_difference_as_percent_of_the_mean_size": 19.3, "mean_absolute_difference_in_changes_between_members_as_percent_of_their_mean_size": 19.8}, "LDA against r²SCAN+rVV10": {"on_each_member's_sign": {"agree": 6, "disagree": 0}, "on_each_pair's_order": {"agree": 13, "disagree": 1, "too_close_to_tell": 1}, "mean_difference": -0.132, "mean_absolute_difference_as_percent_of_the_mean_size": 7.2, "mean_absolute_difference_in_changes_between_members_as_percent_of_their_mean_size": 29.2}, "one-shot HSE06 against r²SCAN+rVV10": {"on_each_member's_sign": {"agree": 6, "disagree": 0}, "on_each_pair's_order": {"agree": 14, "disagree": 1}, "mean_difference": -0.376, "mean_absolute_difference_as_percent_of_the_mean_size": 20.5, "mean_absolute_difference_in_changes_between_members_as_percent_of_their_mean_size": 29.0}}}, {"quantity": "the film's energy over the compound's usual crystal, in meV per cation", "methods_and_checks": ["Single points, in VASP unless another code is named, on r²SCAN+rVV10 structures that the learned potential PET-MAD searched, at 0 K with static nuclei. One-shot HSE06 is HSE06's energy and levels on r²SCAN+rVV10's orbitals, without self-consistency. r²SCAN+rVV10's bare surface energies, as means over Wulff shapes, against 17 measured on oxides, nearly all by calorimetry on powders: 28% off on average (our mark is 25%), and 7 are too large in size; the changes between them are 79% off (mark 50%), and 37 of 49 go the right way. This missed our marks. The measurements disagree too: monoclinic ZrO2 has 3.45 J/m² by its heat of solution (Radha et al., 2009), and 1.93 by that of adsorbing water (Drazin and Castro, 2015). r²SCAN+rVV10's shifts of the outer atoms, against 18 from diffraction on TiO2, Al2O3, MgO and ZnO: 64% off on average (our mark is 40%), and 12 are too large in size; 16 of 18 have the right sign. This missed our marks. A search with twice the effort, from another seed, found a lower form, by over 0.02 J/m², in 0 of 40 bare films that keep their phase. The largest gain was 0.00 J/m², or 0% of their mean surface energy. The records give the forms so found, but a film with no such start may have missed as much."], "members": [{"member": "monoclinic (P2₁/c), (-101)", "r²SCAN+rVV10": 238.4, "r²SCAN": 208.0, "PBEsol": 193.4, "LDA": 222.4, "one-shot HSE06": 191.1}, {"member": "monoclinic (P2₁/c), (011)", "r²SCAN+rVV10": 276.9, "r²SCAN": 244.0, "PBEsol": 228.4, "LDA": 257.7, "one-shot HSE06": 226.5}, {"member": "monoclinic (P2₁/c), (110)", "r²SCAN+rVV10": 269.7, "r²SCAN": 235.3, "PBEsol": 216.6, "LDA": 245.1, "one-shot HSE06": 215.4}, {"member": "polar orthorhombic (Pca2₁), (011)", "note": "A film that we count as having left this phase is 0.36 J/m² lower in r²SCAN+rVV10. Its faces have over 11 μC/cm² of uncancelled charge. The gap of the film is only 0.18 eV in r²SCAN+rVV10, so electrons may have moved between its faces or into empty states. Its k-mesh is then too coarse, so its energies and the vacuum's step are unsure, and no band edge is given. A triplet of the film was tried, and didn't converge. Any faces with which it leaves its phase are passed over, so its faces needn't be those that it has at other thicknesses.", "r²SCAN+rVV10": 374.6, "r²SCAN": 351.2, "PBEsol": 335.2, "LDA": 357.3, "one-shot HSE06": 339.4}, {"member": "polar orthorhombic (Pca2₁), (101)", "note": "A film that we count as having left this phase is 0.43 J/m² lower in r²SCAN+rVV10. Its faces have over 11 μC/cm² of uncancelled charge. Any faces with which it leaves its phase are passed over, so its faces needn't be those that it has at other thicknesses.", "r²SCAN+rVV10": 389.1, "r²SCAN": 365.5, "PBEsol": 349.7, "LDA": 371.2, "one-shot HSE06": 353.4}, {"member": "polar orthorhombic (Pca2₁), (110)", "r²SCAN+rVV10": 321.6, "r²SCAN": 302.6, "PBEsol": 284.7, "LDA": 301.2, "one-shot HSE06": 295.7}, {"member": "tetragonal (P4₂/nmc), (100)", "r²SCAN+rVV10": 338.0, "r²SCAN": 317.0, "PBEsol": 294.4, "LDA": 310.3, "one-shot HSE06": 308.1}, {"member": "tetragonal (P4₂/nmc), (112)", "note": "A film that we count as having left this phase is 0.32 J/m² lower in r²SCAN+rVV10. Any faces with which it leaves its phase are passed over, so its faces needn't be those that it has at other thicknesses.", "r²SCAN+rVV10": 371.7, "r²SCAN": 352.0, "PBEsol": 331.9, "LDA": 349.8, "one-shot HSE06": 343.6}], "agreement": {"margin": 3.0, "all methods": {"on_each_member's_sign": {"agree": 8, "disagree": 0}, "on_each_pair's_order": {"agree": 27, "disagree": 1}}, "r²SCAN against r²SCAN+rVV10": {"on_each_member's_sign": {"agree": 8, "disagree": 0}, "on_each_pair's_order": {"agree": 27, "disagree": 0, "too_close_to_tell": 1}, "mean_difference": -25.6, "mean_absolute_difference_as_percent_of_the_mean_size": 7.9, "mean_absolute_difference_in_changes_between_members_as_percent_of_their_mean_size": 10.8}, "PBEsol against r²SCAN+rVV10": {"on_each_member's_sign": {"agree": 8, "disagree": 0}, "on_each_pair's_order": {"agree": 27, "disagree": 0, "too_close_to_tell": 1}, "mean_difference": -43.2, "mean_absolute_difference_as_percent_of_the_mean_size": 13.4, "mean_absolute_difference_in_changes_between_members_as_percent_of_their_mean_size": 9.5}, "LDA against r²SCAN+rVV10": {"on_each_member's_sign": {"agree": 8, "disagree": 0}, "on_each_pair's_order": {"agree": 27, "disagree": 0, "too_close_to_tell": 1}, "mean_difference": -20.6, "mean_absolute_difference_as_percent_of_the_mean_size": 6.4, "mean_absolute_difference_in_changes_between_members_as_percent_of_their_mean_size": 7.0}, "one-shot HSE06 against r²SCAN+rVV10": {"on_each_member's_sign": {"agree": 8, "disagree": 0}, "on_each_pair's_order": {"agree": 27, "disagree": 0, "too_close_to_tell": 1}, "mean_difference": -38.4, "mean_absolute_difference_as_percent_of_the_mean_size": 11.9, "mean_absolute_difference_in_changes_between_members_as_percent_of_their_mean_size": 19.3}}}, {"quantity": "the film's gap, in eV", "methods_and_checks": ["Single points, in VASP unless another code is named, on r²SCAN+rVV10 structures that the learned potential PET-MAD searched, at 0 K with static nuclei. One-shot HSE06 is HSE06's energy and levels on r²SCAN+rVV10's orbitals, without self-consistency. The crystals' ionisation energies in HSE06, one-shot or self-consistent, against 9 from photoemission on oxides and GaN: 7% off on average (our mark is 10%), and 3 are too large in size; the changes between them are 71% off (mark 50%), and 24 of 27 go the right way. This missed our marks. A search with twice the effort, from another seed, found a lower form, by over 0.02 J/m², in 0 of 40 bare films that keep their phase. The largest gain was 0.00 J/m², or 0% of their mean surface energy. The records give the forms so found, but a film with no such start may have missed as much. One-shot gaps are wider than self-consistent ones by 10% in TiO2, 32% in CeO2, and within 5% of them in our other compounds that had both."], "members": [{"member": "monoclinic (P2₁/c), (-101)", "r²SCAN+rVV10": 4.3, "one-shot HSE06": 5.49}, {"member": "monoclinic (P2₁/c), (011)", "r²SCAN+rVV10": 4.19, "one-shot HSE06": 5.38}, {"member": "monoclinic (P2₁/c), (110)", "r²SCAN+rVV10": 4.0, "one-shot HSE06": 5.1}, {"member": "polar orthorhombic (Pca2₁), (011)", "note": "A film that we count as having left this phase is 0.36 J/m² lower in r²SCAN+rVV10. Its faces have over 11 μC/cm² of uncancelled charge. The gap of the film is only 0.18 eV in r²SCAN+rVV10, so electrons may have moved between its faces or into empty states. Its k-mesh is then too coarse, so its energies and the vacuum's step are unsure, and no band edge is given. A triplet of the film was tried, and didn't converge. Any faces with which it leaves its phase are passed over, so its faces needn't be those that it has at other thicknesses."}, {"member": "polar orthorhombic (Pca2₁), (101)", "note": "A film that we count as having left this phase is 0.43 J/m² lower in r²SCAN+rVV10. Its faces have over 11 μC/cm² of uncancelled charge. Any faces with which it leaves its phase are passed over, so its faces needn't be those that it has at other thicknesses.", "r²SCAN+rVV10": 0.78, "one-shot HSE06": 1.91}, {"member": "polar orthorhombic (Pca2₁), (110)", "r²SCAN+rVV10": 4.0, "one-shot HSE06": 5.2}, {"member": "tetragonal (P4₂/nmc), (100)", "r²SCAN+rVV10": 3.98, "one-shot HSE06": 5.17}, {"member": "tetragonal (P4₂/nmc), (112)", "note": "A film that we count as having left this phase is 0.32 J/m² lower in r²SCAN+rVV10. Any faces with which it leaves its phase are passed over, so its faces needn't be those that it has at other thicknesses.", "r²SCAN+rVV10": 4.1, "one-shot HSE06": 5.32}], "agreement": {"margin": 0.05, "one-shot HSE06 against r²SCAN+rVV10": {"on_each_member's_sign": {"agree": 7, "disagree": 0}, "on_each_pair's_order": {"agree": 18, "disagree": 0, "too_close_to_tell": 3}, "mean_difference": 1.17, "mean_absolute_difference_as_percent_of_the_mean_size": 32.4, "mean_absolute_difference_in_changes_between_members_as_percent_of_their_mean_size": 4.5}}}, {"quantity": "the crystal's ionisation energy through the film's faces, as their mean, in eV", "methods_and_checks": ["Single points, in VASP unless another code is named, on r²SCAN+rVV10 structures that the learned potential PET-MAD searched, at 0 K with static nuclei. One-shot HSE06 is HSE06's energy and levels on r²SCAN+rVV10's orbitals, without self-consistency. The crystals' ionisation energies in HSE06, one-shot or self-consistent, against 9 from photoemission on oxides and GaN: 7% off on average (our mark is 10%), and 3 are too large in size; the changes between them are 71% off (mark 50%), and 24 of 27 go the right way. This missed our marks. A search with twice the effort, from another seed, found a lower form, by over 0.02 J/m², in 0 of 40 bare films that keep their phase. The largest gain was 0.00 J/m², or 0% of their mean surface energy. The records give the forms so found, but a film with no such start may have missed as much. One-shot gaps are wider than self-consistent ones by 10% in TiO2, 32% in CeO2, and within 5% of them in our other compounds that had both."], "members": [{"member": "monoclinic (P2₁/c), (-101)", "r²SCAN+rVV10": 6.89, "one-shot HSE06": 7.62}, {"member": "monoclinic (P2₁/c), (011)", "r²SCAN+rVV10": 6.31, "one-shot HSE06": 7.04}, {"member": "monoclinic (P2₁/c), (110)", "r²SCAN+rVV10": 6.16, "one-shot HSE06": 6.89}, {"member": "polar orthorhombic (Pca2₁), (011)", "note": "A film that we count as having left this phase is 0.36 J/m² lower in r²SCAN+rVV10. Its faces have over 11 μC/cm² of uncancelled charge. The gap of the film is only 0.18 eV in r²SCAN+rVV10, so electrons may have moved between its faces or into empty states. Its k-mesh is then too coarse, so its energies and the vacuum's step are unsure, and no band edge is given. A triplet of the film was tried, and didn't converge. Any faces with which it leaves its phase are passed over, so its faces needn't be those that it has at other thicknesses."}, {"member": "polar orthorhombic (Pca2₁), (101)", "note": "A film that we count as having left this phase is 0.43 J/m² lower in r²SCAN+rVV10. Its faces have over 11 μC/cm² of uncancelled charge. Any faces with which it leaves its phase are passed over, so its faces needn't be those that it has at other thicknesses."}, {"member": "polar orthorhombic (Pca2₁), (110)", "r²SCAN+rVV10": 6.16, "one-shot HSE06": 6.91}, {"member": "tetragonal (P4₂/nmc), (100)", "r²SCAN+rVV10": 6.2, "one-shot HSE06": 6.9}, {"member": "tetragonal (P4₂/nmc), (112)", "note": "A film that we count as having left this phase is 0.32 J/m² lower in r²SCAN+rVV10. Any faces with which it leaves its phase are passed over, so its faces needn't be those that it has at other thicknesses.", "r²SCAN+rVV10": 7.26, "one-shot HSE06": 7.96}], "agreement": {"margin": 0.05, "one-shot HSE06 against r²SCAN+rVV10": {"on_each_member's_sign": {"agree": 6, "disagree": 0}, "on_each_pair's_order": {"agree": 12, "disagree": 0, "too_close_to_tell": 3}, "mean_difference": 0.723, "mean_absolute_difference_as_percent_of_the_mean_size": 11.1, "mean_absolute_difference_in_changes_between_members_as_percent_of_their_mean_size": 4.4}}}, {"quantity": "the mean surface stress, in N/m", "methods_and_checks": ["Single points, in VASP unless another code is named, on r²SCAN+rVV10 structures that the learned potential PET-MAD searched, at 0 K with static nuclei. One-shot HSE06 is HSE06's energy and levels on r²SCAN+rVV10's orbitals, without self-consistency. It hasn't been checked against measurements. A search with twice the effort, from another seed, found a lower form, by over 0.02 J/m², in 0 of 40 bare films that keep their phase. The largest gain was 0.00 J/m², or 0% of their mean surface energy. The records give the forms so found, but a film with no such start may have missed as much."], "members": [{"member": "monoclinic (P2₁/c), (-101)", "r²SCAN+rVV10": 1.33}, {"member": "monoclinic (P2₁/c), (011)", "r²SCAN+rVV10": 0.27}, {"member": "monoclinic (P2₁/c), (110)", "r²SCAN+rVV10": -0.39}, {"member": "polar orthorhombic (Pca2₁), (011)", "note": "A film that we count as having left this phase is 0.36 J/m² lower in r²SCAN+rVV10. Its faces have over 11 μC/cm² of uncancelled charge. The gap of the film is only 0.18 eV in r²SCAN+rVV10, so electrons may have moved between its faces or into empty states. Its k-mesh is then too coarse, so its energies and the vacuum's step are unsure, and no band edge is given. A triplet of the film was tried, and didn't converge. Any faces with which it leaves its phase are passed over, so its faces needn't be those that it has at other thicknesses."}, {"member": "polar orthorhombic (Pca2₁), (101)", "note": "A film that we count as having left this phase is 0.43 J/m² lower in r²SCAN+rVV10. Its faces have over 11 μC/cm² of uncancelled charge. Any faces with which it leaves its phase are passed over, so its faces needn't be those that it has at other thicknesses."}, {"member": "polar orthorhombic (Pca2₁), (110)", "r²SCAN+rVV10": -0.73}, {"member": "tetragonal (P4₂/nmc), (100)", "r²SCAN+rVV10": 1.95}, {"member": "tetragonal (P4₂/nmc), (112)", "note": "A film that we count as having left this phase is 0.32 J/m² lower in r²SCAN+rVV10. Any faces with which it leaves its phase are passed over, so its faces needn't be those that it has at other thicknesses.", "r²SCAN+rVV10": 0.82}]}, {"quantity": "the vacuum's level beside the polarisation's negative face, over that beside its positive one, in eV", "methods_and_checks": ["Single points, in VASP unless another code is named, on r²SCAN+rVV10 structures that the learned potential PET-MAD searched, at 0 K with static nuclei. One-shot HSE06 is HSE06's energy and levels on r²SCAN+rVV10's orbitals, without self-consistency. It hasn't been checked against measurements. A search with twice the effort, from another seed, found a lower form, by over 0.02 J/m², in 0 of 40 bare films that keep their phase. The largest gain was 0.00 J/m², or 0% of their mean surface energy. The records give the forms so found, but a film with no such start may have missed as much."], "members": [{"member": "polar orthorhombic (Pca2₁), (011)", "note": "A film that we count as having left this phase is 0.36 J/m² lower in r²SCAN+rVV10. Its faces have over 11 μC/cm² of uncancelled charge. The gap of the film is only 0.18 eV in r²SCAN+rVV10, so electrons may have moved between its faces or into empty states. Its k-mesh is then too coarse, so its energies and the vacuum's step are unsure, and no band edge is given. A triplet of the film was tried, and didn't converge. Any faces with which it leaves its phase are passed over, so its faces needn't be those that it has at other thicknesses.", "r²SCAN+rVV10": 4.38, "r²SCAN": 4.38, "PBEsol": 3.96, "LDA": 3.94}, {"member": "polar orthorhombic (Pca2₁), (101)", "note": "A film that we count as having left this phase is 0.43 J/m² lower in r²SCAN+rVV10. Its faces have over 11 μC/cm² of uncancelled charge. Any faces with which it leaves its phase are passed over, so its faces needn't be those that it has at other thicknesses.", "r²SCAN+rVV10": 4.01, "r²SCAN": 4.01, "PBEsol": 3.67, "LDA": 3.67}], "agreement": {"margin": 0.05, "all methods": {"on_each_member's_sign": {"agree": 2, "disagree": 0}, "on_each_pair's_order": {"agree": 1, "disagree": 0}}, "r²SCAN against r²SCAN+rVV10": {"on_each_member's_sign": {"agree": 2, "disagree": 0}, "on_each_pair's_order": {"agree": 1, "disagree": 0}, "mean_difference": 0.0, "mean_absolute_difference_as_percent_of_the_mean_size": 0.0, "mean_absolute_difference_in_changes_between_members_as_percent_of_their_mean_size": 0.0}, "PBEsol against r²SCAN+rVV10": {"on_each_member's_sign": {"agree": 2, "disagree": 0}, "on_each_pair's_order": {"agree": 1, "disagree": 0}, "mean_difference": -0.38, "mean_absolute_difference_as_percent_of_the_mean_size": 9.1, "mean_absolute_difference_in_changes_between_members_as_percent_of_their_mean_size": 21.6}, "LDA against r²SCAN+rVV10": {"on_each_member's_sign": {"agree": 2, "disagree": 0}, "on_each_pair's_order": {"agree": 1, "disagree": 0}, "mean_difference": -0.39, "mean_absolute_difference_as_percent_of_the_mean_size": 9.3, "mean_absolute_difference_in_changes_between_members_as_percent_of_their_mean_size": 27.0}}}, {"quantity": "the polar shift in the film's middle, as a percentage of the crystal's", "methods_and_checks": ["Single points, in VASP unless another code is named, on r²SCAN+rVV10 structures that the learned potential PET-MAD searched, at 0 K with static nuclei. One-shot HSE06 is HSE06's energy and levels on r²SCAN+rVV10's orbitals, without self-consistency. It hasn't been checked against measurements. A search with twice the effort, from another seed, found a lower form, by over 0.02 J/m², in 0 of 40 bare films that keep their phase. The largest gain was 0.00 J/m², or 0% of their mean surface energy. The records give the forms so found, but a film with no such start may have missed as much."], "members": [{"member": "polar orthorhombic (Pca2₁), (011)", "note": "A film that we count as having left this phase is 0.36 J/m² lower in r²SCAN+rVV10. Its faces have over 11 μC/cm² of uncancelled charge. The gap of the film is only 0.18 eV in r²SCAN+rVV10, so electrons may have moved between its faces or into empty states. Its k-mesh is then too coarse, so its energies and the vacuum's step are unsure, and no band edge is given. A triplet of the film was tried, and didn't converge. Any faces with which it leaves its phase are passed over, so its faces needn't be those that it has at other thicknesses.", "r²SCAN+rVV10": 62.0}, {"member": "polar orthorhombic (Pca2₁), (101)", "note": "A film that we count as having left this phase is 0.43 J/m² lower in r²SCAN+rVV10. Its faces have over 11 μC/cm² of uncancelled charge. Any faces with which it leaves its phase are passed over, so its faces needn't be those that it has at other thicknesses.", "r²SCAN+rVV10": 57.0}, {"member": "polar orthorhombic (Pca2₁), (110)", "r²SCAN+rVV10": 100.0}]}]}